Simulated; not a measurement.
{"formula": "Sr11Al4Sn3", "space_group": "Fm-3m", "property": "phonon spectrum", "method": {"name": "harmonic phonons by finite displacements in r²SCAN", "program": "The DFT code for the forces and phonopy 4.13 for the interpolation, with our own scripts for the force constants and sums", "known_error": "Our tests against measurement had no spectrum whose electrons changed their state."}, "notes": ["The values leave out spin–orbit coupling."], "caution": "Some of these results are doubtful; see the notes after them.", "values": {"has_imaginary_modes": null, "highest_frequency_cm-1": null, "mean_frequency_cm-1": null, "zero_point_energy_meV_per_atom": null, "vibrational_entropy_J_per_K_mol_atoms": null, "isochoric_heat_capacity_J_per_K_mol_atoms": null}, "structure": {"cell": {"a": 17.402}, "sites": [["Sr", "4a", 0, 0, 0], ["Sr", "4b", 0.5, 0.5, 0.5], ["Sr", "32f", 0.3711, 0.3711, 0.3711], ["Sr", "48h", 0, 0.1661, 0.1661], ["Al", "32f", 0.1949, 0.1949, 0.1949], ["Sn", "24e", 0.2834, 0, 0]], "relaxed_in": "r²SCAN", "starting_structure": "a calculated one from the Materials Project"}, "ground_state": {"method": "r²SCAN", "program": "dft", "energy_above_hull_meV_per_atom": 11, "magnetic_order": "ferromagnetic", "kind_of_order_is_decided_in_this_method": false}, "notes_on_the_results": {"notes": ["The spectrum isn't settled, since shifts of the atoms by about 0.003 Å changed the energy or the moments by more than harmonic forces allow.", "So the following numbers, which the forces give all the same, don't count as values. They may be far off, and show neither that the crystal is stable nor that it would distort. They were found by frozen waves at 4 distinct wavevectors, interpolated by phonopy from a superlattice that is at least 24 Å across. Its magnetic state has less symmetry than its space group, as has any distortion that comes with it, which can split modes, and where it makes two kinds of one named point, the softer is listed. The lowest mode is 268i cm⁻¹ at L.", "At Γ the optical modes are at 209i (×2), 138i (×2), 15i, 23 (×2), 35 (×2), 37 (×2), 50, 50, 50, 52 (×2), 57 (×2), 64 (×2), 65, 68, 69, 70, 70 (×2), 72 (×2), 72, 74 (×2), 74, 76, 78 (×2), 79 (×2), 84 (×2), 84, 85, 87 (×2), 87, 90, 91 (×2), 92 (×2), 94, 99 (×2), 99, 99 (×2), 100, 101, 102 (×2), 104, 105 (×2), 106, 108 (×2), 110 (×2), 112 (×2), 112, 112 (×2), 116, 117, 117 (×2), 119, 129 (×2), 149 (×2), 150, 154 (×2), 155, 156, 156, 157 (×2), 161 (×2), 198, 212, 233 (×2), 233 (×2), 273, 274 (×2), 276 (×2), 281, 353 and 353 cm⁻¹. The whole spectrum's top is 355 cm⁻¹.", "On the zone's boundary, where a wave doubles the cell, the lowest mode at each point is 268i cm⁻¹ at L and 251i cm⁻¹ at X.", "With every imaginary mode, which is 10.5% of all, taken as a real one of the same size, the sums over the zone give a mean frequency of 117 cm⁻¹, a zero-point energy of 21.8 meV per atom, and at 298 K an entropy of 44.0 and a heat capacity of 24.1 J/(K·mol of atoms). The lowest gap in the spectrum runs from 238 to 272 cm⁻¹.", "The remaining notes are on the crystal's structure and ground state.", "The magnetic order is undecided, since the lowest states are too close to rank with confidence. DFT often gives a metal weak moments that the real one lacks, so this one's may not be real.", "A distortion to a lower symmetry strains the crystal by up to 0.3% and shifts atoms by up to 0.05 Å, which is averaged out in the structure that is given."]}, "run_times": {"this_property": ["r²SCAN single point, 29 runs (36 atoms, 4×4×4 k-mesh, spin-polarised): 82 s to 23 min each on 16 vCPUs (AMD EPYC), summing to 5.5 h.", "r²SCAN single point, 77 runs (72 atoms, 32 k-points, spin-polarised): 10 to 27 min each on 32 vCPUs (AMD EPYC), summing to 19 h.", "phonopy, phonon spectrum and thermal properties from given force constants (36 atoms): 5 s on 4 vCPUs (AMD EPYC).", "Together these used 694 vCPU-hours."]}}